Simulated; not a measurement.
{"formula": "Sr6Ag5In", "space_group": "Immm", "property": "electric field gradients and quadrupole couplings", "method": {"name": "r²SCAN", "program": "dft", "known_error": "In our tests on 74 crystals, 83 quadrupole couplings of various elements lay typically 10% from the measured ones, and within 25% four times in five, though small ones can be far off."}, "notes": ["The gradients are for atoms at rest. Vzz is the tensor's principal value of largest size. A coupling is the size of eQVzz/h, for the isotope's tabulated quadrupole moment Q (Stone, IAEA, INDC(NDS)-0833, 2021). A site's number counts its element's sites in the structure's order.", "Spin–orbit coupling is left out, which can move the gradients at and beside In. In our tests it moved some heavy elements' by next to nothing, and Bi's in Bi₂Se₃ by over half."], "caution": "Some of these results are doubtful; see the notes after them.", "values": {"sites": {"Sr1": {"Vzz_1e21_V_per_m2": -1.67, "asymmetry": 0.61, "isotope": "87Sr", "quadrupole_coupling_size_MHz": 12.3, "highest_NQR_line_MHz": 1.98}, "Sr2": {"Vzz_1e21_V_per_m2": -1.69, "asymmetry": 0.06, "isotope": "87Sr", "quadrupole_coupling_size_MHz": 12.5, "highest_NQR_line_MHz": 2.08}, "Ag1": {"Vzz_1e21_V_per_m2": -3.39, "asymmetry": 0.84}, "Ag2": {"Vzz_1e21_V_per_m2": null}, "Ag3": {"Vzz_1e21_V_per_m2": null}, "In": {"Vzz_1e21_V_per_m2": 2.49, "asymmetry": 0.2, "Vzz_axis": "along b", "isotope": "115In", "quadrupole_coupling_size_MHz": 46.5, "highest_NQR_line_MHz": 7.73}}}, "structure": {"cell": {"a": 5.543, "b": 7.872, "c": 16.684}, "sites": [["Sr", "4g", 0, 0.2459, 0], ["Sr", "8l", 0, 0.2511, 0.3318], ["Ag", "2b", 0, 0.5, 0.5], ["Ag", "4i", 0, 0, 0.1663], ["Ag", "4j", 0.5, 0, 0.3384], ["In", "2c", 0.5, 0.5, 0]], "relaxed_in": "r²SCAN", "starting_structure": "a calculated one from the Alexandria database"}, "ground_state": {"method": "r²SCAN", "program": "dft", "energy_above_hull_meV_per_atom": 58, "magnetic_order": "none"}, "notes_on_the_results": {"notes": ["In 10²¹ V/m², Vzz comes out as −1.06 (asymmetry 0.62) at Ag2 and +1.48 (asymmetry 0.16) at Ag3. That isn't given as a value, since it changes much with the k-points.", "At In, a coarser mesh of k-points changes the gradient by 12%.", "By Löwdin's projections, In's p orbital along the axis of Vzz holds 0.80 electrons, and the two across it 0.83 each on average. These counts move charge from anions to cations, so they compare only between sites with like neighbours, and to about 0.03 electron. In our tests an imbalance of under 0.2 electron followed the gradient poorly.", "At Sr1, Sr2 and Ag1, a coarser mesh of k-points may change the gradient by up to a quarter, or by 0.04 × 10²¹ V/m² where it is small.", "Where the asymmetry is near 1, Vzz's sign and axis say little."]}, "run_times": {"this_property": ["r²SCAN single point with electric field gradients, 2 runs (12 atoms): 9 s (243 k-points) and 14 s (540 k-points) on 16 vCPUs (AMD EPYC).", "r²SCAN single point (12 atoms, 243 k-points): 10 s on 16 vCPUs (AMD EPYC).", "Together these used 8.8 vCPU-minutes."]}}